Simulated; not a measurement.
{"formula": "CaNi(SO4)2", "space_group": "C2/m", "property": "relaxed structure and formation energy", "method": {"name": "r²SCAN+U (U = 2.4 eV on Ni)", "program": "dft", "known_error": "On oxides and halides with a U in our tests, it missed measured formation enthalpies by 0.03 eV per atom and volumes by 1% on average. Its competing phases and elements may have used any of our builds. Put on one zero, their energies agreed within 0.13 meV per atom in nine of ten, but about one magnetic run in fifty ended in another state."}, "notes": ["The hull is built from a list of measured and predicted phases of these elements, in the same method. Most of those were relaxed by a learned potential and then loosely by DFT, which in a few left the potential's cell as it was.", "The energies of the metals with a U, and of O₂, F₂ and Cl₂, each have a shift that is fitted to measured formation enthalpies.", "A label such as O1 counts that element's sites, in the structure's order.", "Through its 6 O, Ca shares edges with 2 Ni, and corners with 6 S. Through its 6 O, Ni shares edges with 2 Ca, and corners with 6 S. Through its 4 O, S shares corners with 3 Ca and 3 Ni.", "The formation energy is relative to fcc Ca, Ni's fitted energy, orthorhombic S₈ and O₂'s fitted energy.", "Our list of phases has no other structure of this formula, so none was compared.", "Its gap is called direct or indirect in the zone of the magnetic cell, which is twice as large as the crystal's primitive cell and folds its bands.", "In our tests on oxides of divalent Mn or Ni, the gap in r²SCAN with a U was mostly too narrow, by up to 1.8 eV.", "r²SCAN+U can choose the wrong magnetic order, or give one to a crystal that really has none."], "caution": "Some of these results are doubtful; see the notes after them.", "values": {"formation_energy_eV_per_atom": -1.99, "energy_above_hull_meV_per_atom": 15, "band_gap_eV": 4.33, "gap_is_direct": false, "least_direct_gap_eV": 4.36, "density_g_per_cm3": 3.32, "volume_Å3_per_atom": 12.12, "magnetic_order": "antiferromagnetic", "kind_of_order_is_decided_in_this_method": true, "net_moment_μB_per_formula_unit": 0.0, "dimensions_of_bonding": 3, "is_polar": false, "nearest_neighbours_Å": {"S–O": 1.45, "Ni–O": 2.0, "Ca–O": 2.37}, "neighbours": {"Ca": "6 O (2 at 2.37 and 4 at 2.40 Å) [CaO₆ octahedron, angles 71 to 109°; 4 more O at 3.18 Å]", "Ni": "6 O (2 at 2.00 and 4 at 2.09 Å) [NiO₆ octahedron, angles 83 to 97°]", "S": "4 O (1 at 1.45, 1 at 1.47 and 2 at 1.50 Å)", "O1": "1 S at 1.45 Å and 1 Ni at 2.00 Å (S–O–Ni 139°)", "O2": "1 S at 1.47 Å and 1 Ca at 2.37 Å", "O3": "1 S at 1.50 Å, 1 Ni at 2.09 Å (S–O–Ni 129°) and 1 Ca at 2.40 Å"}, "shortest_distances_of_other_pairs_Å": {"Ca–Ni": 3.5}, "lowest_mixture_of_other_formulas": [{"formula": "CaSO4", "space_group": "Cmcm", "share_of_atoms": 0.5, "formation_energy_eV_per_atom": -2.49, "structure_is_from": "the Materials Project"}, {"formula": "NiSO4", "space_group": "Cmcm", "share_of_atoms": 0.5, "formation_energy_eV_per_atom": -1.521, "structure_is_from": "the Materials Project"}], "energy_above_that_mixture_meV_per_atom": 15}, "structure": {"cell": {"a": 7.978, "b": 5.217, "c": 6.996, "beta": 92.4}, "sites": [["Ca", "2a", 0, 0, 0], ["Ni", "2c", 0, 0, 0.5], ["S", "4i", 0.3636, 0, 0.7251], ["O", "4i", 0.248, 0, 0.5589], ["O", "4i", 0.2827, 0, 0.91], ["O", "8j", 0.0272, 0.2667, 0.2799]], "relaxed_in": "r²SCAN+U (U = 2.4 eV on Ni)", "before_relaxation": {"source": "a calculated one from the Alexandria database", "space_group": "C2/m", "cell": {"a": 8.122, "b": 5.248, "c": 7.09, "beta": 91.91}, "sites": [["Ca", "2a", 0, 0, 0], ["Ni", "2c", 0, 0, 0.5], ["S", "4i", 0.3592, 0, 0.7266], ["O", "4i", 0.2449, 0, 0.5629], ["O", "4i", 0.2792, 0, 0.9109], ["O", "8j", 0.0325, 0.2665, 0.2793]]}}, "notes_on_the_results": {"notes": ["A learned potential took the relaxation's first steps, and DFT finished it. Its relaxation looked for no distortion of lower symmetry, except any that an order of spins or orbitals brings. A separate calculation of its harmonic phonons, in the same method, gave an imaginary mode. That may mean that the crystal would distort at 0 K, but in a metal or a magnet it can also be only an error of that calculation. These values are for the structure as given.", "The relaxed crystal is itself among the listed phases, one from Alexandria.", "Occupations of the d shells' natural orbitals, out of 1 for each spin, with U = 2.4 eV on Ni: Ni, majority 1.00 × 4, 0.99 and minority 1.00 × 3, 0.12, 0.11."]}, "run_times": {"relaxation_and_ground_state": ["The learned potential PET-OMat, first guess at the structure, which DFT may not use (12 atoms): 16 s on 4 vCPUs (AMD EPYC).", "r²SCAN+U single point, 10 runs: from 6 s (12 atoms, 60 k-points, light settings) to 12 s (24 atoms, 30 k-points, spin-polarised, light settings) on 4 vCPUs (AMD EPYC), summing to 92 s.", "r²SCAN+U single point, 4 runs (spin-polarised): from 7 s (24 atoms, 48 k-points, light settings) to 20 s (24 atoms, 144 k-points) on 16 vCPUs (AMD EPYC), summing to 45 s.", "r²SCAN+U relaxation (12 atoms, 60 k-points, spin-polarised, 7 steps): 11 s on 16 vCPUs (AMD EPYC).", "r²SCAN+U single point with band energies, 2 runs (24 atoms, 144 k-points, spin-polarised): 31 s (bands at 67 k-points) and 48 s (bands at 135 k-points) on 16 vCPUs (AMD EPYC).", "Together these used 43 vCPU-minutes."]}}